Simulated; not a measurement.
{"material": "rutile TiO₂ with 1 Er for Ti and 1 interstitial H in 16 formula units, in the lowest arrangement found, stress-free", "wanted": "its energy against competing phases", "series": ["rutile TiO₂ with 1 M for Ti and 1 interstitial H in 16 formula units, in the lowest arrangement found, stress-free: M changes", "rutile TiO₂ with n times 1 Er for Ti and 1 interstitial H, in the lowest arrangement found, stress-free: the share changes", "rutile TiO₂ with 1 Er for Ti in 16 formula units, made neutral, in the lowest arrangement found, stress-free: what makes it neutral changes"], "method": "Plane-wave PAW DFT in VASP 6.6.1 (a patched build, r10), at 0 K and without spin, in a neutral periodic cell, Ti₁₅ErHO₃₂. It has a cutoff of 600 eV, mostly the GW potentials, a correction for Pulay stress, and 8 k-points, moved a quarter of a step off Γ. The 4f shell of Er is held in the core. The learned potential PET-MAD relaxed all 10 distinct arrangements of the added and missing atoms. It then searched for distortions from 214 shaken starts, and PBEsol relaxed its lowest 6 minima and went on from the lowest. The arrangements had two searches, of which the second and longer favoured symmetric ones, and replaced the first only if PBEsol put it 3 meV per formula unit lower. Each functional relaxed the atoms and the lattice itself, and went on downhill wherever a vibration at Γ was unstable, alone or with a strain, whose stiffness was taken from the learned potential. So only distortions with this cell's period were tried. Each other phase has its own search and relaxations, in a cell and on a k-mesh of its own. HSE06's energies are for the r²SCAN+rVV10 structures, as PBEsol's on a fine k-mesh plus the hybrid's change from it on a coarse one.", "definitions": "A formula unit is that of the undoped host, TiO₂, with its share of any added or missing atoms. Energies have no zero-point or thermal part, and no surfaces. A cell's framework is the bonds of the cations on Ti's sites, up to 1.3 times each one's mean length. The cell counts as its phase while it keeps most of the ideal framework's bonds, gains few others, and keeps roughly its shape, so it may be tilted, distorted, or rebuilt around a dopant. Coordinations are Hoppe's effective ones.", "known_errors": ["Against measurements, where the first method is judged by marks that were set beforehand.", "The enthalpy from undoped rutile to anatase, brookite and α-PbO₂-type TiO₂, in r²SCAN+rVV10, PBEsol, the LDA and HSE06: 3 changes are off by 169%, 287%, 240% and 305% of their mean size (mark 50%); the sign is right in 0, 0, 0 and 0 of 3 (mark 100%). That misses.", "Every method here puts undoped anatase, brookite and α-PbO₂-type TiO₂ below rutile, though all three are measured to lie above it.", "In four cases, finer k-meshes moved these energies by up to 1.5 meV per formula unit (6% of that difference), and HSE06's by up to 4 meV (1% of that one).", "A doped cell is one arrangement, and not an average over them. So the arrangement, and the cell's shape, can decide the sign of a change, and of a trend with the share.", "The learned potential slightly favours polar forms. Of the first 135 cells that were searched again from another seed, two ended lower, by 1 and 4 meV per formula unit. "], "the anatase phase's energy over the rutile one's, in meV per formula unit": {"r²SCAN+rVV10": 7.7, "PBEsol": -50.4, "LDA": -22.6, "HSE06": -81.4, "methods_agree_on_the_sign": "no"}, "changes": {"from": "rutile TiO₂, stress-free", "the anatase phase's energy over the rutile one's, in meV per formula unit": {"r²SCAN+rVV10": 12.0, "PBEsol": 12.4, "LDA": 12.0, "HSE06": 9.9, "methods_agree_on_the_sign": "yes"}}, "each_phase_in_r²SCAN+rVV10": {"rutile": {"space_group": "P1", "a_b_c_A": [4.584, 4.658, 2.987], "volume_per_formula_unit_A3": 31.89, "mean_bond_A_and_coordination": {"Ti": [1.951, 5.8], "Er": [2.172, 6.0], "H": [0.98, 1.0]}, "framework's_bonds": {"ideal": 96, "lost": 0, "new": 0}, "largest_shift_from_an_ideal_site_A": 0.28, "HSE06_gap_eV": 3.49}, "anatase": {"space_group": "Pm", "a_b_c_A": [3.797, 3.796, 9.695], "volume_per_formula_unit_A3": 34.93, "mean_bond_A_and_coordination": {"Ti": [1.945, 5.8], "Er": [2.157, 5.9], "H": [0.973, 1.0]}, "framework's_bonds": {"ideal": 96, "lost": 0, "new": 0}, "largest_shift_from_an_ideal_site_A": 0.54, "HSE06_gap_eV": 3.73}}, "run_times": ["a search with the learned potential PET-MAD, 2 runs (49 atoms): 253 to 319 s each on 16 vCPUs (AMD EPYC, Intel Xeon).", "a search with the learned potential PET-MAD, 2 runs (49 atoms): 435 to 439 s each on 32 vCPUs (AMD EPYC).", "PBEsol relaxation in VASP, 11 runs (49 atoms): 289 to 1,295 s each on 32 vCPUs (AMD EPYC, Intel Xeon).", "PBEsol forces on displaced atoms in VASP, 32 runs (49 atoms): 1,179 to 4,896 s each on 32 vCPUs (AMD EPYC, Intel Xeon).", "r²SCAN+rVV10 relaxation in VASP, 4 runs (49 atoms): 849 to 1,768 s each on 32 vCPUs (AMD EPYC, Intel Xeon).", "PBEsol permittivity and Born charges by perturbation theory in VASP, 3 runs (49 atoms): 1,739 to 3,561 s each on 32 vCPUs (AMD EPYC).", "r²SCAN+rVV10 forces on displaced atoms in VASP, 17 runs (49 atoms): 1,045 to 3,329 s each on 32 vCPUs (AMD EPYC, Intel Xeon).", "r²SCAN+rVV10 relaxation under constant forces in VASP, 7 runs (49 atoms): 2,373 to 3,466 s each on 32 vCPUs (AMD EPYC, Intel Xeon).", "r²SCAN+rVV10 levels on a fine mesh in VASP (49 atoms): 1,313 s on 32 vCPUs (AMD EPYC).", "PBEsol relaxation under constant forces in VASP, 5 runs (49 atoms): 281 to 1,293 s each on 32 vCPUs (AMD EPYC, Intel Xeon).", "PBEsol levels on a fine mesh in VASP, 3 runs (49 atoms): 868 to 1,125 s each on 32 vCPUs (AMD EPYC).", "LDA relaxation in VASP, 2 runs (49 atoms): 598 to 985 s each on 32 vCPUs (AMD EPYC).", "LDA forces on displaced atoms in VASP, 12 runs (49 atoms): 399 to 2,149 s each on 32 vCPUs (AMD EPYC, Intel Xeon).", "LDA permittivity and Born charges by perturbation theory in VASP (49 atoms): 3,154 s on 32 vCPUs (AMD EPYC).", "LDA relaxation under constant forces in VASP, 4 runs (49 atoms): 336 to 1,210 s each on 32 vCPUs (AMD EPYC, Intel Xeon).", "LDA levels on a fine mesh in VASP (49 atoms): 831 s on 32 vCPUs (AMD EPYC).", "HSE06 single point in VASP, 2 runs (49 atoms): 1,064 to 1,775 s each on 32 vCPUs (AMD EPYC).", "dielectric-dependent hybrid single point in VASP (49 atoms): 2,292 s on 32 vCPUs (AMD EPYC)."]}